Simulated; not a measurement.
{"formula": "Mn3Cr(PO4)6", "space_group": "R3", "property": "magnetic ground state among collinear orders", "method": {"name": "r²SCAN+U (U = 1.7 eV on Mn and 1 eV on Cr)", "program": "dft", "known_error": "On oxides and halides with a U in our tests, it told rightly whether a magnet has a net moment or is an antiferromagnet in 158 of 184, missed measured ordered moments by 0.3 μB on average, and gave an order to 10 of 11 that really have none. Its competing phases and elements may have used any of our builds. Put on one zero, their energies agreed within 0.13 meV per atom in nine of ten, but about one magnetic run in fifty ended in another state."}, "notes": ["The moments are spins alone, and a site's is that within a sphere whose radius is about 0.4 of its atom's shortest bond.", "A label such as Mn1 counts that element's sites, in the structure's order.", "In our tests on oxides, the gap in r²SCAN with a U missed measured ones by 0.5 eV on average, and was about as often too wide as too narrow."], "caution": "Some of these results are doubtful; see the notes after them.", "structure": {"cell": {"a": 8.092, "c": 21.354}, "sites": [["Mn", "3a", 0, 0, 0], ["Mn", "3a", 0, 0, 0.2152], ["Mn", "3a", 0, 0, 0.5082], ["Cr", "3a", 0, 0, 0.7213], ["P", "9b", 0.0021, 0.2859, 0.6091], ["P", "9b", 0.0004, 0.7215, 0.1116], ["O", "9b", -0.0175, 0.8114, 0.7704], ["O", "9b", 0.0927, 0.2235, 0.265], ["O", "9b", 0.0858, 0.2179, 0.5573], ["O", "9b", -0.0002, 0.8088, 0.0488], ["O", "9b", 0.1473, 0.4819, 0.3381], ["O", "9b", 0.202, 0.7528, 0.8309], ["O", "9b", 0.1984, 0.7521, 0.1234], ["O", "9b", 0.135, 0.4998, 0.6151]], "relaxed_in": "r²SCAN+U (U = 1.7 eV on Mn and 1 eV on Cr)", "starting_structure": "a calculated one from the Materials Project"}, "values": {"magnetic_order": "ferromagnetic", "kind_of_order_is_decided_in_this_method": false, "net_moment_μB_per_formula_unit": 9.0, "magnetisation_T": 0.26, "site_moments_μB": {"Mn1": 2.5, "Mn2": 2.61, "Mn3": 2.6, "Cr": 0.7, "O1": -0.06, "O5": -0.06}, "list_of_orders": [{"order": "parallel spins", "energy_meV_per_magnetic_atom": 0}, {"order": "spins opposed in none of the Cr–Mn3 pairs at 4.55 Å, all of the Mn1–Mn2 pairs at 4.60 Å and all of the Mn2–Mn3 pairs at 4.75 Å", "energy_meV_per_magnetic_atom": 0.6}, {"order": "spins opposed in none of the Cr–Mn3 pairs at 4.55 Å, all of the Mn1–Mn2 pairs at 4.60 Å and none of the Mn2–Mn3 pairs at 4.75 Å", "energy_meV_per_magnetic_atom": 3.6}, {"order": "spins opposed in all of the Cr–Mn3 pairs at 4.55 Å, all of the Mn1–Mn2 pairs at 4.60 Å and all of the Mn2–Mn3 pairs at 4.75 Å (0.5 μB on Cr)", "energy_meV_per_magnetic_atom": 6.4}]}, "ground_state": {"method": "r²SCAN+U", "program": "dft", "energy_above_hull_meV_per_atom": 69}, "notes_on_the_results": {"notes": ["By their coarse meshes of k-points, the list's energies can be several meV off.", "The crystal's relaxation moved far from the starting structure.", "The magnetic order is undecided, since the lowest states are too close to rank with confidence. The values are for one of them.", "This is the lowest state found from 40 collinear starts. The list's distances and energies, per Mn or Cr atom, are from rougher runs with fewer k-points, on the structure relaxed from parallel spins. In the rougher runs, an opposed order at +3.8 meV per Mn or Cr atom has a gap in r²SCAN+U that is 0.12 eV wider than parallel spins'. The list leaves out further states, from +4.4 up.", "The electrons with a U may settle in several states, and this is the lowest that a search found in this cell."]}}